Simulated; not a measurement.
{"formula": "YCmCl6", "space_group": "C2", "property": "band gap", "method": {"name": "HSE06, without phonons or spin–orbit coupling, but for the values that name the coupling", "program": "dft", "known_error": "We have no test on such magnets, and in our tests on four magnetic dioxides of actinides HSE06 missed the measured gap by 0.3 eV on average."}, "notes": ["The least direct gap is taken within one spin.", "That is with the moments along c, and is only an estimate, since a magnet's band edges may be other states in the two methods.", "Coordinates of k are in the reciprocal axes of the conventional cell.", "The remaining notes are on the crystal's structure and ground state.", "Nearly all the compounds of Cm from which the hull is built are copies of like elements' compounds, so a missing competing phase is likelier than usual.", "r²SCAN+rVV10 can choose the wrong magnetic order, or give one to a crystal that really has none."], "caution": "The crystal's structure or ground state is in some doubt; see the notes after the results.", "values": {"band_gap_eV": 5.57, "gap_type": "indirect", "valence_top_at": "Γ", "conduction_bottom_at": "zone-boundary point k = (0, 1, 0)", "least_direct_gap_eV": 5.77, "least_direct_gap_at": "zone-boundary point k = (0, 1, 0)", "band_gap_with_spin_orbit_eV": 5.17}, "structure": {"cell": {"a": 6.979, "b": 12.029, "c": 6.32, "beta": 111.48}, "sites": [["Y", "2a", 0, 0, 0], ["Cm", "2a", 0, 0.3326, 0], ["Cl", "4c", 0.2198, 0.1625, 0.2566], ["Cl", "4c", 0.2347, 0.9906, 0.7542], ["Cl", "4c", 0.2449, 0.3465, 0.7515]], "relaxed_in": "r²SCAN+rVV10", "starting_structure": "a guess, made by putting other elements into another crystal's structure, with its cell estimated from like compounds, by learned potentials and a fit to DFT's volumes"}, "ground_state": {"method": "r²SCAN+rVV10", "program": "dft", "energy_above_hull_meV_per_atom": 68, "band_gap_eV": 3.9, "band_gap_with_spin_orbit_eV": 3.5, "magnetic_order": "ferromagnetic", "kind_of_order_is_decided_in_this_method": false}, "notes_on_the_results": {"notes": ["Both edges belong to the majority spin.", "The gap with spin–orbit coupling is HSE06's, less the 0.40 eV that the coupling takes from the gap in r²SCAN+rVV10 on this structure.", "The remaining notes are on the crystal's structure and ground state.", "The magnetic order is undecided, since the lowest states are too close to rank with confidence.", "The gap depends on the order: in r²SCAN+rVV10 and on the same k-points, another state, with opposed spins and no net moment, has a gap that is 0.09 eV wider."]}, "run_times": {"this_property": ["HSE06 single point with band energies (8 atoms, 3×3×3 k-mesh, bands at 8 k-points, spin-polarised): 4.4 min on 16 vCPUs (Intel Xeon)."]}}